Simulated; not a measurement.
{"formula": "K3InF6", "space_group": "P2_1/c", "property": "Bader charges", "method": {"name": "r²SCAN, with Bader's analysis of the density", "program": "our DFT code", "known_error": "In our tests on over 100 crystals, our DFT code's and VASP's mean charges of an element differed by 0.01 e in the median, and by about 0.3 e at most, in perchlorates, where our DFT code's match a calculation with all the electrons."}, "notes": ["A Bader charge is not an oxidation state: in a salt it's usually smaller, and in an alloy it also counts how the atoms share the space.", "Our own script averages the atoms' charges, and gives any maximum of the density on a bond between two like atoms of a non-metal or metalloid to those atoms.", "The remaining notes are on the crystal's structure and ground state.", "The gap of a halide in r²SCAN is typically 25 to 35% too narrow, by our tests."], "structure": {"cell": {"a": 6.188, "b": 6.468, "c": 10.705, "beta": 124.59}, "sites": [["K", "2a", 0, 0, 0], ["K", "4e", 0.2275, 0.0555, 0.7458], ["In", "2d", 0.5, 0, 0.5], ["F", "4e", 0.1809, 0.1767, 0.4529], ["F", "4e", 0.2621, 0.7366, 0.4307], ["F", "4e", 0.3896, 0.0535, 0.2794]], "relaxed_in": "r²SCAN", "starting_structure": "a calculated one from the Open Quantum Materials Database"}, "values": {"mean_charges_e": {"K": 0.9, "In": 2.17, "F": -0.81}, "mean_basin_volumes_Å3": {"K": 19.8, "In": 11.2, "F": 17.5}}, "ground_state": {"method": "r²SCAN", "program": "our DFT code", "energy_above_hull_meV_per_atom": 0, "magnetic_order": "none"}, "run_times": {"this_property": ["Our DFT code, r²SCAN single point with Bader charges (20 atoms, 120 k-points): 28 s on 16 vCPUs (Intel Xeon)."]}}